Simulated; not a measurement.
{"formula": "Cs6GaBi3", "space_group": "P2_1/m", "property": "orbital make-up of the electronic states", "method": {"name": "r²SCAN+rVV10, with Löwdin's projections of the states", "program": "our DFT code", "known_error": "In our tests on 61 crystals, our DFT code and VASP agreed within 0.05 eV on a centre and 1 point on a share nine times in ten, but another choice of orbitals often changes a share by 10 to 60% of itself, and typically moves a centre by 0.1 eV, or by 0.3 for an early metal's d and 0.7 for a metal's p."}, "notes": ["Our DFT code projects the states on free atoms' orbitals, made orthogonal by Löwdin's method, and our own script averages over energy, so counts and shares are approximate.", "A shell's centre is the mean energy of the middle 80% of its filled states, over all its element's atoms, and its marks are the means around their 10% and 90% points. Its count includes its share of the bonds, so a formally empty shell has one too.", "Energies are from the valence-band top, and states are counted down to −17 eV. A shell may have gaps between its marks, so its centre is a mean and needn't be a level. Weight in a distant band can pull a mark far out, and the centre too.", "The shares of the highest filled and the lowest empty state are means over any states that are degenerate with them. Those within 0.3 eV can differ, since a flatter band nearby can outweigh that state.", "The empty d shell of Cs isn't projected on, so the other atoms' shares take in part of that weight.", "These states are calculated without spin–orbit coupling, which would split Bi 6p and Cs 5p, and could mix or swap the make-up of the band edges.", "The remaining notes are on the crystal's structure and ground state.", "The ground state's two gaps alone don't show whether spin–orbit coupling has inverted the bands.", "Without spin–orbit coupling, the gap in r²SCAN+rVV10 of a compound of Pb, Bi or Po can be far wider than the real one, as it is in PbTe and Bi₂Te₃.", "With spin–orbit coupling a gap in r²SCAN+rVV10 is usually too narrow, unless the bands are inverted, so it needn't be nearer the real one than the gap without."], "caution": "Some of these results are doubtful; see the notes after them.", "values": {"filled_shells": {"Cs 5p": {"electrons_per_atom": 6.0, "centre_eV": -9.98, "lower_mark_eV": -10.6, "upper_mark_eV": -9.4}, "Ga 4s": {"electrons_per_atom": 1.2, "centre_eV": -5.79, "lower_mark_eV": -10.3, "upper_mark_eV": -5.0}, "Ga 4p": {"electrons_per_atom": 2.0, "centre_eV": null, "lower_mark_eV": null, "upper_mark_eV": -1.1}, "Bi 6s": {"electrons_per_atom": 1.7, "centre_eV": -9.73, "lower_mark_eV": -10.8, "upper_mark_eV": -7.9}, "Bi 6p": {"electrons_per_atom": 4.3, "centre_eV": -0.87, "lower_mark_eV": -2.9, "upper_mark_eV": -0.2}}, "shares_within_0.3_eV_of_the_valence_band_top_percent": {"Bi 6p": 88, "the rest": 11}, "shares_within_0.3_eV_of_the_conduction_band_bottom_percent": {"Bi 6p": 19, "Bi 6s": 12, "Ga 4s": 8, "Ga 4p": 4, "the rest": 58}, "shares_of_the_highest_filled_state_percent": {"Bi 6p": 87, "the rest": 12}, "shares_of_the_lowest_empty_state_percent": {"Bi 6s": 16, "Bi 6p": 12, "Ga 4s": 7, "the rest": 65}}, "structure": {"cell": {"a": 10.975, "b": 6.537, "c": 12.925, "beta": 101.25}, "sites": [["Cs", "2e", 0.0437, 0.25, 0.0793], ["Cs", "2e", 0.0523, 0.25, 0.4459], ["Cs", "2e", 0.3685, 0.25, 0.9806], ["Cs", "2e", 0.3741, 0.25, 0.3252], ["Cs", "2e", 0.4052, 0.25, 0.6337], ["Cs", "2e", 0.7396, 0.25, 0.2167], ["Ga", "2e", 0.8243, 0.25, 0.7196], ["Bi", "2e", 0.0736, 0.25, 0.768], ["Bi", "2e", 0.6879, 0.25, 0.8773], ["Bi", "2e", 0.7122, 0.25, 0.5143]], "relaxed_in": "r²SCAN+rVV10", "starting_structure": "a guess, made by putting other elements into another crystal's structure, and relaxing or resizing it with learned potentials"}, "ground_state": {"method": "r²SCAN+rVV10", "program": "our DFT code", "energy_above_hull_meV_per_atom": 0, "magnetic_order": "none"}, "notes_on_the_results": {"notes": ["Part of Ga 4p lies far down, among the s bands, which pull its lower mark down to −10.0 eV, and can pull its centre too, which comes out at −3.01 eV, so neither is given as a value.", "The highest energy at which Cs 5p holds most of the states is −9.16 eV, and the next band begins 4.00 eV above that.", "The rest of the states lies in shells that aren't named, such as most elements' outer s, or in no orbital, as between the atoms. At the conduction-band bottom it is so large that the named shells are a poor description. Most metals' empty p shells aren't projected on, so their neighbours' counts and shares take in part of that weight."]}, "run_times": {"this_property": ["Our DFT code, r²SCAN+rVV10 single point with density of states (20 atoms, 45 k-points, 270-point k-mesh for the density of states): 4.4 min on 16 vCPUs (Intel Xeon)."]}}